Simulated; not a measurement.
{"formula": "KBiZn2Cl8", "space_group": "R-3", "property": "refractive index and optical absorption", "method": {"name": "r²SCAN+rVV10 by independent particles, moved to HSE06's gap, without excitons, local fields, phonons or spin–orbit coupling", "program": "dft", "known_error": "In our tests on 54 crystals with direct gaps over 1.2 eV, it missed the refractive index measured below the gap by 3% on average, while Abbe numbers were about a quarter too high, and absorption near the edge was often only half the measured."}, "notes": ["If p, d or f levels of Bi form a band edge, spin–orbit coupling mixes them, which can brighten a weak or forbidden transition, though not one that parity forbids.", "The onsets share the error of HSE06's gap. In our tests on 56 compounds of Tl, Pb or Bi, HSE06 without spin–orbit coupling missed the measured gap by 0.5 eV on average, and was usually too wide.", "Coordinates of k are in the reciprocal axes of the conventional cell.", "The remaining notes are on the crystal's structure and ground state.", "Without spin–orbit coupling, the gap in r²SCAN+rVV10 of a compound of Pb, Bi or Po can be far wider than the real one, as it is in PbTe and Bi₂Te₃.", "With spin–orbit coupling a gap in r²SCAN+rVV10 is usually too narrow, so it needn't be nearer the real one than the gap without."], "caution": "Some of these results are doubtful; see the notes after them.", "structure": {"cell": {"a": 6.341, "c": 27.224}, "sites": [["K", "3a", 0, 0, 0], ["Bi", "3b", 0, 0, 0.5], ["Zn", "6c", 0, 0, 0.2548], ["Cl", "6c", 0, 0, 0.3349], ["Cl", "18f", 0.0091, 0.3177, 0.8911]], "relaxed_in": "r²SCAN+rVV10", "starting_structure": "a calculated one from the Alexandria database"}, "values": {"refractive_index_at_long_wavelengths": 1.88, "electronic_permittivity": 3.52, "refractive_index_at_589_nm": 1.93, "refractive_index_at_589_nm_by_polarisation": {"across c": 1.92, "along c": 1.94}, "birefringence_at_long_wavelengths": 0.011, "birefringence_at_589_nm": 0.013, "abbe_number": 24, "onset_of_direct_absorption_at_1_per_μm_eV": 4.66, "onset_above_band_gap_eV": 0.17, "onset_of_direct_absorption_at_10_per_μm_eV": 4.93, "direct_absorption_at_589_nm_per_μm": 0, "efficiency_of_an_ideal_solar_cell_0.5_μm_thick_by_direct_absorption_percent": 0.0}, "ground_state": {"method": "r²SCAN+rVV10", "program": "dft", "energy_above_hull_meV_per_atom": 44, "magnetic_order": "none"}, "notes_on_the_results": {"notes": ["Every transition is moved up by 0.78 eV, which makes the least direct gap 4.65 eV, as in HSE06. The band gap in HSE06 is 4.49 eV, and without phonons nothing is absorbed between the two.", "The transition across r²SCAN+rVV10's least direct gap, at a point near k = (0.59, −0.2, 0.64), is weak: its Kane energy 2|p|²/m is 0.06 eV, as a mean over polarisations (0.07 across c and 0.02 along c). The first transition at that point whose mean Kane energy is 1 eV or more lies 0.72 eV higher.", "The polarisations' onsets lie close together: their spread, from where one reaches 1 per μm to where all do, is 0.01 eV.", "Up to 12 eV, the mean ε₂, smoothed by 0.1 eV, has peaks of 5.7 at 5.4 eV, 4.0 at 6.4 eV, 2.9 at 7.5 eV and 4.3 at 10.6 eV.", "Spin–orbit coupling, which is left out, narrows the least direct gap by 1.17 eV, and may move the onsets by as much."]}, "run_times": {"this_property": ["HSE06 single point with band energies (12 atoms, 25 k-points, bands at 5 k-points): 25 s on 16 vCPUs (Intel Xeon).", "r²SCAN+rVV10 single point with independent-particle optics (12 atoms, 49 k-points, 110 bands, k·p interpolation between the k-points): 42 s on 4 vCPUs (Intel Xeon).", "r²SCAN+rVV10 single point with independent-particle optics (12 atoms, 49 k-points, 1 k-point for the optics, 29 empty bands): 31 s on 4 vCPUs (Intel Xeon).", "Together these used 12 vCPU-minutes."]}}